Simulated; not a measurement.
{"material": "amorphous Ge₂₄Se₆₅Te₁₁", "family": "selector and phase-change alloys", "design": {"base": "Se", "second": "Te", "second_percent": 11, "third": "Ge", "third_percent": 24, "fourth": null, "fourth_percent": 0}, "nominal_atomic_percent": {"Ge": 24.0, "Se": 65.0, "Te": 11.0}, "method": "One cell of this glass, which learned potentials quenched from the melt and DFT then relaxed. One cell's values scatter about the glass's. The melts were cooled under a load, which was chosen to bring six trial glasses near their measured densities. So fast a quench leaves more disorder than a real glass has, and the composition may really crystallise or unmix. VASP then calculated the cells in r²SCAN+rVV10 at one k-point, without spin. A learned potential proposes how the ions follow a strain or a field, and directions in which it slides are pinned. That can leave one cell's modulus a fifth too high. The moduli are Voigt's averages, an upper bound. Neighbours are counted within 0.4 Å of the sum of their covalent radii but not across four-membered rings, and their means are over the atoms. The mean bond length averages each kind of bond's median. The formation energy is from the elements' crystals and molecules, with no correction. The electrons' responses are plain r²SCAN's. The spectrum is of independent electrons on a finer mesh, with the empty bands raised by HSE06's shift. Tauc's line is fitted where α is 100,000 to 400,000 per cm. The index is at 1550 nm, from that spectrum alone. The index leaves out the defects' absorption, below the Tauc gap or under 0.25 eV in r²SCAN. A nearly gapless cell's index can be a fifth from the others'.", "check_against_measurements": {"summary": "Against measurements on chalcogenide films and glasses, this method's mean error, and its root-mean-square error in a change, were: density 3% low and 4% (32 cases, and 1 with no value); Young's modulus 14% low and 20% (32 cases); index 7% high and 11% (18 cases); dielectric constant κ 4% high and 24% (8 cases, and 2 with no value); Tauc gap 22% low and 29% (27 cases). Over amorphous materials of all sorts, they were 1% high and 2% for 50 bond lengths, and 1% high and 13% for 53 coordination numbers. Between like materials the Tauc gap did no better than predicting no change. There were too few cases to judge dielectric constant κ. No formation energy or thermal conductivity was compared.", "properties": {"density": {"bar": "met", "least_change_taken_as_resolved": "10%"}, "Young's modulus": {"bar": "missed, with an error in a change of 20%, against a bar of 13% and 44% for predicting no change", "least_change_taken_as_resolved": "22%"}, "refractive index": {"bar": "missed, with an error in a change of 11%, against a bar of 3.5% and 22% for predicting no change", "least_change_taken_as_resolved": "13%"}, "mean bond length": {"bar": "missed, with an error in a change of 2.7% among films, against a bar of 2% and 22% for predicting no change", "least_change_taken_as_resolved": "4%"}, "mean coordination number": {"bar": "missed, with an error in a change of 13% (15% among films), against a bar of 10% and 69% for predicting no change", "least_change_taken_as_resolved": "17%"}}, "failed": {"Tauc gap, between like materials": "an error in a change of 29%, against a bar of 9% and 24% for predicting no change"}}, "atoms_in_the_cell": {"Ge": 24, "Se": 65, "Te": 11}, "density_g_per_cm3": 4.422, "youngs_modulus_gpa": 13.863, "mean_coordination": 2.54, "mean_bond_length_angstrom": 2.427, "formation_energy_ev_per_atom": -0.135, "static_dielectric_constant": 10.416, "refractive_index": 2.693, "tauc_gap_ev": 1.508, "bulk_modulus_gpa": 12.623, "shear_modulus_gpa": 5.263, "electronic_dielectric_constant": 6.997, "hse06_gap_between_levels_at_gamma_ev": 1.477, "failures": [], "structure_from_the_learned_potential": {"cubic_cell_side_angstrom": 14.714, "positions_angstrom": {"Ge": [[14.663, 14.625, 9.486], [7.865, 4.844, 6.977], [0.184, 8.938, 5.603], [1.393, 8.187, 8.725], [8.118, 8.535, 13.278], [2.536, 12.203, 13.929], [12.995, 8.158, 10.374], [6.094, 10.571, 4.173], [7.285, 6.358, 10.404], [4.587, 4.237, 11.794], [13.45, 4.477, 14.013], [6.7, 11.968, 7.08], [11.28, 13.722, 2.526], [0.02, 11.489, 11.345], [0.537, 1.821, 7.281], [2.537, 2.451, 10.358], [10.006, 8.598, 10.328], [5.094, 2.248, 0.055], [5.771, 5.074, 4.72], [4.04, 4.902, 2.154], [11.488, 6.266, 1.838], [4.74, 10.714, 1.394], [13.815, 11.799, 4.167], [10.355, 4.714, 4.204]], "Se": [[6.384, 5.135, 2.406], [12.444, 8.193, 0.877], [6.534, 3.186, 5.935], [9.519, 10.064, 12.137], [12.05, 1.229, 2.082], [8.788, 10.868, 6.816], [5.984, 11.16, 14.039], [12.633, 5.117, 3.611], [9.396, 6.489, 2.958], [5.044, 10.473, 6.282], [1.475, 11.856, 4.402], [13.042, 13.526, 5.608], [4.929, 2.25, 10.52], [2.279, 11.416, 10.226], [0.045, 6.47, 13.821], [10.83, 13.387, 4.828], [11.27, 6.789, 11.214], [13.114, 12.283, 1.926], [13.294, 12.719, 9.925], [10.214, 4.786, 6.571], [1.942, 9.561, 4.156], [13.465, 3.708, 11.842], [2.48, 10.402, 0.72], [1.467, 0.485, 11.223], [5.791, 9.02, 13.055], [3.429, 14.05, 0.402], [2.147, 3.295, 8.17], [6.755, 6.763, 6.1], [3.319, 6.638, 0.695], [1.023, 6.802, 1.219], [3.302, 2.75, 1.508], [6.181, 12.579, 9.276], [3.844, 1.18, 4.554], [14.604, 6.621, 9.645], [9.447, 2.562, 3.62], [7.901, 4.346, 9.314], [5.975, 4.185, 13.732], [5.334, 12.443, 2.88], [2.496, 6.983, 7.015], [4.281, 0.609, 13.223], [6.711, 1.131, 1.437], [11.174, 4.736, 0.025], [8.486, 10.617, 4.471], [4.914, 6.335, 10.683], [0.326, 10.039, 7.721], [1.186, 14.248, 7.472], [8.305, 6.258, 12.571], [0.049, 3.261, 0.899], [13.876, 9.491, 12.184], [3.958, 11.751, 12.06], [8.274, 1.619, 12.065], [5.381, 8.843, 2.696], [9.215, 12.984, 1.678], [12.881, 9.66, 4.64], [2.888, 9.099, 10.347], [2.236, 4.151, 12.008], [0.438, 6.608, 5.892], [8.528, 8.789, 0.888], [7.972, 8.219, 9.122], [13.33, 1.714, 8.698], [3.425, 5.186, 4.433], [6.814, 13.945, 5.763], [11.678, 9.525, 8.92], [0.306, 12.725, 13.341], [0.152, 2.487, 5.057]], "Te": [[8.667, 12.775, 10.18], [8.883, 2.442, 1.109], [9.927, 14.628, 8.681], [14.085, 0.871, 0.534], [11.039, 13.28, 12.668], [12.329, 1.197, 12.475], [8.899, 14.268, 14.021], [4.541, 14.699, 6.726], [1.456, 0.569, 3.972], [10.694, 10.092, 1.217], [10.24, 1.987, 10.643]]}}, "structure_relaxed_by_dft": {"cubic_cell_side_angstrom": 14.596, "positions_angstrom": {"Ge": [[14.475, 14.429, 9.35], [7.983, 5.051, 6.936], [0.174, 8.721, 5.539], [1.434, 8.093, 8.648], [8.094, 8.467, 13.247], [2.496, 12.145, 13.833], [12.913, 8.027, 10.268], [5.93, 10.52, 4.262], [7.2, 6.353, 10.374], [4.525, 4.136, 11.671], [13.337, 4.393, 13.856], [6.448, 12.083, 7.05], [11.09, 13.477, 2.479], [0.026, 11.376, 11.219], [0.403, 1.694, 7.078], [2.497, 2.357, 10.156], [9.923, 8.534, 10.293], [5.139, 2.231, 0.118], [5.941, 5.233, 4.548], [4.131, 4.998, 2.008], [11.516, 6.258, 1.832], [4.592, 10.634, 1.46], [13.642, 11.574, 4.124], [10.546, 4.849, 4.404]], "Se": [[6.493, 5.21, 2.206], [12.252, 8.146, 0.644], [6.761, 3.379, 5.774], [9.548, 9.989, 12.158], [11.912, 1.094, 2.048], [8.559, 10.982, 6.969], [5.863, 11.041, 13.936], [12.789, 5.334, 3.684], [9.483, 6.499, 3.058], [4.777, 10.561, 6.331], [1.425, 11.672, 4.384], [12.858, 13.289, 5.579], [4.892, 2.227, 10.272], [2.26, 11.332, 10.112], [0.09, 6.358, 13.636], [10.653, 13.127, 4.773], [11.172, 6.677, 11.134], [12.963, 12.079, 1.871], [13.108, 12.539, 9.831], [10.352, 5.18, 6.759], [1.946, 9.392, 4.128], [13.309, 3.683, 11.664], [2.337, 10.376, 0.773], [1.469, 0.376, 11.041], [5.758, 8.898, 12.928], [3.473, 13.93, 0.443], [2.081, 3.142, 7.937], [6.866, 6.934, 5.969], [3.337, 6.769, 0.616], [1.042, 6.884, 1.133], [3.202, 2.939, 1.294], [5.955, 12.896, 9.203], [3.752, 1.346, 4.293], [14.522, 6.499, 9.53], [9.84, 2.605, 4.092], [7.819, 4.382, 9.232], [6.03, 4.079, 13.532], [5.251, 12.384, 2.902], [2.603, 6.9, 6.973], [4.377, 0.551, 13.168], [6.525, 1.215, 1.764], [11.138, 4.61, 0.151], [8.288, 10.48, 4.631], [4.833, 6.296, 10.658], [0.322, 9.913, 7.624], [1.079, 14.016, 7.315], [8.299, 6.204, 12.499], [0.024, 3.124, 0.847], [13.872, 9.344, 12.067], [3.999, 11.609, 12.066], [8.011, 1.288, 11.69], [5.244, 8.778, 2.777], [9.004, 12.712, 1.693], [12.746, 9.401, 4.537], [2.873, 9.048, 10.314], [2.158, 4.018, 11.852], [0.562, 6.403, 5.85], [8.388, 8.686, 0.976], [7.843, 8.256, 9.125], [13.137, 1.657, 8.609], [3.582, 5.295, 4.302], [6.694, 13.945, 5.581], [11.591, 9.431, 8.846], [0.27, 12.632, 13.213], [0.04, 2.378, 4.84]], "Te": [[8.4, 12.577, 10.053], [9.054, 1.871, 1.676], [9.9, 14.209, 8.534], [13.903, 0.778, 0.378], [10.886, 13.178, 12.776], [12.102, 1.135, 12.347], [8.641, 14.206, 13.999], [4.606, 0.473, 6.531], [1.4, 0.502, 3.814], [10.562, 10.025, 1.271], [10.043, 1.802, 10.397]]}}, "run_times": ["melt and quench on a learned NEP in LAMMPS, and an anneal on PET-MAD-S 1.6, 6 runs (100 atoms): 1,053 to 1,115 s each on 4 vCPUs (AMD EPYC).", "r²SCAN+rVV10 relaxation in VASP, 6 runs (100 atoms): 324 to 1,462 s each on 16 vCPUs (AMD EPYC, Intel Xeon).", "r²SCAN response to a field in VASP, 4 runs (100 atoms): 1,225 to 3,462 s each on 16 vCPUs (AMD EPYC, Intel Xeon).", "r²SCAN+rVV10 force constants in VASP, 4 runs (100 atoms): 399 to 674 s each on 16 vCPUs (AMD EPYC, Intel Xeon).", "r²SCAN+rVV10 elastic constants in VASP, 6 runs (100 atoms): 802 to 1,593 s each on 16 vCPUs (AMD EPYC, Intel Xeon).", "HSE06 levels in VASP, 4 runs (100 atoms): 170 to 235 s each on 16 vCPUs (Intel Xeon).", "r²SCAN optical spectrum in VASP, 4 runs (100 atoms): 366 to 713 s each on 16 vCPUs (Intel Xeon)."]}